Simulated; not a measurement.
{"formula": "Y3IrS2", "space_group": "I4/mmm", "property": "optical response and colour of a metal", "method": {"name": "r²SCAN", "program": "dft", "known_error": "In our tests on 21 metals, its reflectance near 633 nm missed the measured one by 4 percentage points in the median, but by 19 to 28 in copper, TiN and AuAl₂, and in an earlier test by 38 in VN."}, "notes": ["The spectrum is that of independent particles, without local fields or spin–orbit coupling. The free electrons' damping isn't calculated, but taken as 0.1 eV. The transitions between bands are smeared by 0.1 eV, and their lifetimes, which would smooth peaks and dips, are left out.", "A reflectance is a flat surface's at normal incidence, and the colour is that of its mirror reflection in daylight. They and ε are means over polarisations. The film is free-standing and has that mean ε, and the sunlight is AM1.5G. The sphere is far smaller than the wavelength, and a value for a range is a mean over photon energy. The dip is the lowest clear local minimum from 390 to 750 nm, and its place is only rough.", "The lowest plasmon is taken as the first energy at which ε₁ rises through zero with an ε₂ under 2, or under 5 if that zero is sharp. The strongest peak of energy loss can lie far higher."], "values": {"unscreened_plasma_energy_of_free_electrons_eV": 4.19, "least_unscreened_plasma_energy_over_polarisations_eV": 2.9, "polarisation_of_plasmon_and_onset": "across c", "lowest_plasmon_eV": 1.61, "interband_onset_eV": null, "width_of_clear_window_above_plasmon_eV": 0.0, "reflectance_percent": {"450 nm": 38, "550 nm": 28, "633 nm": 27, "650 nm": 25}, "permittivity_at_633_nm": {"ε1": 6.4, "ε2": 5.3}, "dip_in_reflectance": {"wavelength_nm": 730, "reflectance_percent": 15}, "interband_ε2": {"0.5 eV": 30, "0.75 eV": 14, "1 eV": 7.7, "1.25 eV": 4.1, "1.5 eV": 2.4, "2 eV": 5.5, "3 eV": 8.9, "5 eV": 7.3}, "colour_CIELAB": {"L*": 61, "a*": 1, "b*": -12, "C*": 12}, "sunlight_absorbed_by_an_opaque_piece_percent": 55, "daylight_through_a_10_nm_film_percent": 55, "width_of_hyperbolic_range_eV": 0.0, "absorption_of_a_small_sphere_in_water_um2_per_um3": {"400 to 700 nm": 13, "700 to 1350 nm": 17}, "mean_interband_ε2_from_800_to_2500_nm": 9.8}, "structure": {"cell": {"a": 3.978, "c": 16.925}, "sites": [["Y", "2a", 0, 0, 0], ["Y", "4e", 0, 0, 0.3411], ["Ir", "2b", 0, 0, 0.5], ["S", "4e", 0, 0, 0.1743]], "relaxed_in": "r²SCAN", "starting_structure": "a calculated one from the Alexandria database"}, "ground_state": {"method": "r²SCAN", "program": "dft", "energy_above_hull_meV_per_atom": 55, "magnetic_order": "none"}, "notes_on_the_results": {"notes": ["The free electrons' plasma energy is 4.19 eV (4.7 across c and 2.9 along c). The plasmon is given for light polarised across c, where the crystal conducts best. With the transitions between bands, the lowest plasmon lies at 1.61 eV, where that polarisation's ε₁ rises through zero and ε₂, with the free electrons' part, is 2.5. With such a loss a zero counts only if its width is under a fifth of its energy, and this one's width is 0.26 eV, which depends on the assumed damping. By axis, the lowest plasmons are: 1.61 eV across c and none under 8 eV (a zero at 1.45 eV is too damped) along c.", "Up to 8 eV, the mean ε₂ of the transitions between bands has local peaks of 11 at 2.7 eV and 9.2 at 5.3 eV. For light polarised across c, the ε₂ of the transitions between bands is already over 1 at 0.3 eV, the lowest energy that is looked at, so no onset is given. It is over 1 at the plasmon, so no clear window, in which it would stay under 1, opens there.", "At 633 nm, depending on the polarisation, it reflects 28% across c and 24% along c, a contrast of 4 points.", "Between 0.5 and 5 eV, a small sphere of it in water absorbs with its most prominent peak at 1.45 eV, where its cross-section for each volume is 45 μm² per μm³ and ε is −3.4 + 2.7i for the polarisation that absorbs most. The sphere's plasmon needs ε₁ near −3.5 and a small ε₂.", "From 5.38 eV to 7.16 eV, ε₁ is negative for one polarisation and positive for another, and that is the widest of several such stretches. But to count as hyperbolic it has to be larger in size than ε₂ in both, and no such range is 0.05 eV wide. Within that stretch it comes nearest at 5.77 eV, where ε is 2.3 + 7.8i across c and −2.3 + 8.1i along c."]}, "run_times": {"this_property": ["r²SCAN single point with independent-particle optics (6 atoms, 512 k-points, 91 bands, k·p interpolation between the k-points): 37 s on 4 vCPUs (AMD EPYC)."]}}